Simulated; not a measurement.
{"material": "C2/c Y₂SiO₅(20-1) on Fm-3m CoSi₂(111)", "what": "A dielectric film's permittivity, and the inverse capacitance of its ideal interface, calculated in r²SCAN+rVV10", "check_against_measurements": "The interface capacitance from this method failed its check against measurements, so it is only an ideal, abrupt interface's and shouldn't be taken for a real device's. On six measured capacitors it did worse than guessing, being about 60 m²/F too low for two of amorphous Al₂O₃, for which sapphire stood in, and from 7 too low to 9 too high for the others. The permittivities were far better than guessing, but also missed the bars that were set beforehand: the static one through a few crystals with soft modes, and the electronic one narrowly.", "cell": {"method": "Both lattices are from r²SCAN+rVV10 in VASP, and the electrode is strained to fit the film. This is the pair's smallest fit, whose faces needn't be those that would grow. The learned potential PET-MAD, with D3's dispersion, relaxed 32 placings and chose the endings and how the two lie. r²SCAN+rVV10 in our DFT code then relaxed the stack to 0.01 eV/Å, within any symmetry that it nearly had, and with the electrode's last 3 Å held where that potential left it. The DFT runs have no spin. It wasn't searched for unstable modes, and nothing tests whether the two would react.", "film": {"bulk_lattice_lengths_A": [14.412, 6.704, 10.377], "atoms": 96, "thickness_between_outer_atoms_A": 20.6, "plane_at_the_interface_before_relaxing": "1 O"}, "electrode": {"bulk_lattice_lengths_A": [5.308, 5.308, 5.308], "atoms": 60, "thickness_between_outer_atoms_A": 11.0, "plane_at_the_interface_before_relaxing": "5 Si", "strain_in_the_plane": "+3.1% and −4.8%"}, "shortest_distance_across": "1.69 Å, from the electrode's Si to the film's O"}, "definitions": "The permittivity is along the film's normal. For a film of thickness t, 1/C per area is t/(ε ε₀) plus this one interface's inverse capacitance, and a capacitor's other interface adds its own. t counts from where the film would begin if all its atoms had the density of its middle, and each Å by which that plane is moved into the film adds 11.29/ε m²/F. A negative value only means that the film acts thinner than t. The added oxide thickness is the same quantity in Å of SiO₂. The electrode's imperfect screening is included. A small part of that, the Fermi level's rise within its bands, was worked out from its levels outside the program. Here t counts from 0.99 Å above the electrode's highest atom. Our DFT code's own output counts t from the input's dielectric_boundary, midway between the two sides, and lacks that small part, so it prints another value.", "with_relaxed_ions": {"method": "r²SCAN+rVV10, on 4×3 k-points with 0.15 eV of Gaussian smearing. A charged sheet over the film draws in 3×10¹² electrons per cm², and the values come from a straight line through the potential's change in the film. The ions relax in its field, at 0 K, with the film free along its normal and in shear but clamped in its plane. Constant forces cancel those that the first relaxation left.", "program": "Our DFT code (PAW, 500 eV)", "known_error": "The permittivity was a median of 4% from measurements at room temperature, on 39 crystals, but four of the five measured above 30 came out 18 to 110% too high. The inverse capacitance failed its check, and in trials on about 40 stacks a thicker film, a tighter relaxation or an electrode's finer k-mesh moved it by up to 0.8 m²/F, but for one that then fell into another structure.", "warnings": ["Some of these results are doubtful; see the notes after them."], "errors_from_the_lines_bend_and_any_leak_alone": {"permittivity": 0.6, "inverse_capacitance_m2_per_F": 0.7}, "static_permittivity": 10.6, "inverse_interface_capacitance_m2_per_F": 0.1, "added_oxide_thickness_A": 0.0, "notes_on_the_results": {"warnings": ["The gate stack's results may be inaccurate because the permittivity varies by 6.0% near the middle of the film. Use a thicker film of one material."]}}, "with_frozen_ions": {"method": "r²SCAN+rVV10, on 4×3 k-points with 0.15 eV of Gaussian smearing. A charged sheet over the film draws in 3×10¹² electrons per cm², and the values come from a straight line through the potential's change in the film. The ions are frozen.", "program": "Our DFT code (PAW, 500 eV)", "known_error": "The permittivity was 5% too high on average, against 36 measured crystals. This inverse capacitance wasn't compared with measurements. A k-mesh twice as fine moved it by up to 0.3 m²/F on ten electrodes. VASP repeated it within 0.5 on five of the six stacks that had a value in both codes.", "errors_from_the_lines_bend_and_any_leak_alone": {"permittivity": 0.02, "inverse_capacitance_m2_per_F": 0.2}, "electronic_permittivity": 3.34, "inverse_interface_capacitance_m2_per_F": 1.3, "added_oxide_thickness_A": 0.5}, "bulk_crystal": {"method": "The dielectric response of the film's bulk crystal in r²SCAN+rVV10, along the film's normal, at 0 K and in a fixed cell", "program": "our DFT code", "known_error": "Against measurements, the electronic value was 5% too high on average (41 crystals). The static one was a median of 5% off (43), but up to 60% too high where a mode is soft, and over three times too high in rutile.", "warnings": ["Some of these results are doubtful; see the notes after them."], "pressure_at_this_lattice_GPa": -0.3, "static_permittivity": 10.8, "electronic_permittivity": 3.33, "notes_on_the_results": {"warnings": ["The static dielectric tensor may be off by 0.1% because a polar mode is soft. Rerun with .accuracy('high') and without any SCF tolerance, then compare the two tensors."]}}, "structure": {"about": "As relaxed above. The first 96 atoms are the film's.", "cell_in_the_plane_A": [[6.704, 0.0], [-3.352, 8.938]], "symbols": "O O Y O Si Y O O O O Y Si O Y O O O O Y O Si Y O O O O Y Si O Y O O O O Y O Si Y O O O O Y Si O Y O O O O Y O Si Y O O O O Y Si O Y O O O O Y O Si Y O O O O Y Si O Y O O O O Y O Si Y O O O O Y Si O Y O O Si Co Si Si Co Si Si Co Si Si Co Si Si Co Si Si Co Si Si Co Si Si Co Si Si Co Si Si Co Si Si Co Si Si Co Si Si Co Si Si Co Si Si Co Si Si Co Si Si Co Si Si Co Si Si Co Si Si Co Si", "positions_A": "3.03 0.84 38.90; 0.21 5.74 38.38; -1.87 5.18 37.95; -1.91 7.44 37.97; 2.66 1.89 37.76; 0.23 7.91 37.78; 2.39 8.65 37.50; 3.49 3.32 37.89; 3.05 6.07 36.90; 3.32 1.14 36.42; 5.52 1.89 36.88; 3.54 7.65 36.95; 1.12 2.28 37.32; 1.33 4.68 36.84; -0.87 4.08 36.40; 0.57 6.73 35.80; -2.59 8.17 35.53; -0.67 1.79 34.86; 1.64 1.22 34.71; 1.45 3.80 34.64; 0.51 7.13 34.25; -0.82 3.98 34.15; 3.85 4.93 34.06; -0.21 8.57 33.96; 3.30 2.37 33.61; -0.38 6.05 33.40; -2.49 7.12 33.49; 2.71 3.88 33.56; 1.93 7.28 33.45; 4.98 0.84 33.13; 0.57 0.36 32.90; -1.05 2.88 32.23; 2.16 4.30 32.10; 3.86 6.90 31.35; 1.56 6.34 31.22; 5.14 -0.04 30.99; -0.75 3.33 30.71; 0.71 0.15 30.72; 2.76 1.13 30.67; -0.09 4.81 30.55; -0.17 7.50 30.16; 0.26 2.27 30.00; 2.33 3.28 30.04; 3.81 0.06 30.02; 4.59 3.45 29.81; -1.86 5.99 29.58; 2.55 5.46 29.43; -2.51 8.03 28.71; 4.18 0.50 28.52; 2.52 3.09 27.87; 4.83 2.55 27.63; -2.11 5.09 27.37; -2.93 8.46 27.21; 2.32 5.28 27.24; 0.24 6.23 27.09; -0.19 1.03 27.10; -0.17 3.68 26.55; 2.70 7.42 26.60; 0.64 8.39 26.52; -0.79 5.18 26.39; -1.62 8.55 26.23; 1.54 2.18 26.11; 3.82 1.65 25.91; 2.31 4.19 25.24; -1.11 5.60 24.87; 0.44 8.28 24.34; -1.77 7.68 24.02; 1.73 1.39 23.91; 2.58 4.69 23.74; 3.98 1.57 23.72; -0.66 2.45 23.40; 3.19 6.20 23.65; -3.42 8.81 22.98; 3.58 3.69 22.92; -1.02 4.63 22.77; 0.47 1.41 22.85; 1.21 4.76 22.85; 1.50 7.37 22.68; -0.80 6.81 22.19; 4.22 0.46 21.82; 0.97 1.82 21.36; -0.55 4.49 20.56; 1.74 3.88 20.70; 1.60 6.43 20.68; 4.02 0.93 20.30; -0.66 6.68 19.95; -2.80 7.56 19.67; 3.36 2.41 20.15; 3.41 5.01 19.58; -0.37 8.82 19.63; 0.92 0.81 19.29; 2.72 6.48 19.48; 5.45 1.16 19.55; 5.03 3.39 18.99; 0.88 3.07 18.69; 1.63 6.72 18.28; 0.75 8.65 6.00; 2.93 8.65 6.65; 5.11 1.50 7.46; 2.95 8.64 8.95; 5.12 1.48 9.76; 0.57 8.64 10.57; 5.13 1.49 12.05; 0.56 8.67 12.89; 2.74 8.64 13.63; 0.52 8.71 15.21; 2.75 8.62 15.87; 4.95 1.46 16.56; 4.11 3.28 6.00; -0.43 3.28 6.65; -1.59 5.07 7.46; -0.40 3.28 8.95; -1.58 5.08 9.76; 3.94 3.28 10.51; -1.58 5.07 12.05; 3.93 3.28 12.79; -0.60 3.28 13.62; 4.01 3.27 15.02; -0.64 3.27 15.91; -1.72 5.12 16.60; 0.75 1.50 6.00; 2.93 1.50 6.65; 1.76 3.28 7.46; 2.95 1.49 8.95; 1.76 3.29 9.76; 0.58 1.49 10.54; 1.76 3.29 12.06; 0.59 1.50 12.85; 2.73 1.53 13.68; 0.55 1.54 15.15; 2.72 1.75 16.03; 1.30 3.26 17.05; 4.11 6.86 6.00; -0.43 6.86 6.65; -1.59 8.65 7.46; -0.40 6.86 8.95; -1.59 8.64 9.77; 3.93 6.86 10.57; -1.61 8.63 12.08; 3.91 6.83 12.88; -0.61 6.86 13.64; 3.84 6.76 15.21; -0.61 6.90 15.89; -1.74 8.71 16.50; 0.75 5.07 6.00; 2.93 5.07 6.65; 1.76 6.86 7.46; 2.95 5.07 8.95; 1.77 6.86 9.78; 0.57 5.07 10.56; 1.74 6.87 12.09; 0.58 5.07 12.88; 2.73 5.04 13.67; 0.54 5.04 15.22; 2.72 4.79 15.98; 1.62 6.80 16.60"}, "run_times": ["structure search with the learned potential PET-MAD and D3 (156 atoms): 514 s on 16 vCPUs (AMD EPYC).", "r²SCAN+rVV10 relaxation of the stack in our DFT code (156 atoms): 458 s on 32 vCPUs (AMD EPYC).", "r²SCAN+rVV10 gating of the stack with frozen ions in our DFT code (156 atoms): 869 s on 16 vCPUs (AMD EPYC).", "r²SCAN+rVV10 gating of the stack with relaxed ions in our DFT code (156 atoms): 1,845 s on 32 vCPUs (AMD EPYC).", "r²SCAN+rVV10 dielectric response of the bulk crystal in our DFT code (32 atoms): 361 s on 16 vCPUs (AMD EPYC)."]}